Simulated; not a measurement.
{"formula": "Sr2GaSiP", "space_group": "P2_1/m", "property": "band gap", "method": {"name": "HSE06, without phonons or spin–orbit coupling, but for the values that name the coupling", "program": "dft", "known_error": "In our tests on 27 semiconductors to which it gave under 1 eV, HSE06 missed the measured gap by 0.2 eV on average."}, "notes": ["HSE06's band edges were sought on its k-mesh, at points where the ground state's bands lie at or near their edges, and where its own levels pointed to a narrower gap. So a place that symmetry doesn't fix is usually taken from those bands, and is only rough.", "Coordinates of k are in the reciprocal axes of the conventional cell."], "structure": {"cell": {"a": 7.446, "b": 4.199, "c": 9.317, "beta": 107.5}, "sites": [["Sr", "2e", 0.1842, 0.25, 0.4029], ["Sr", "2e", 0.231, 0.25, 0.964], ["Ga", "2e", 0.5024, 0.25, 0.7344], ["Si", "2e", 0.68, 0.25, 0.3004], ["P", "2e", 0.823, 0.25, 0.8232]], "relaxed_in": "r²SCAN+rVV10", "starting_structure": "a calculated one from the Alexandria database"}, "values": {"band_gap_eV": 0.44, "gap_type": "indirect", "valence_top_at": "Γ", "conduction_bottom_at": "near k = (0.33, 0.45, −0.28)", "least_direct_gap_eV": 0.96, "least_direct_gap_at": "Γ", "band_gap_with_spin_orbit_eV": 0.44}, "ground_state": {"method": "r²SCAN+rVV10", "program": "dft", "energy_above_hull_meV_per_atom": 102, "band_gap_eV": 0.13, "magnetic_order": "none"}, "notes_on_the_results": {"notes": ["Spin–orbit coupling doesn't change the gap in r²SCAN on this structure, and so is taken not to change HSE06's."]}, "run_times": {"this_property": ["HSE06 single point with band energies, 4 runs (10 atoms, 70 k-points): from 24 s (bands at 7 k-points) to 26 s (bands at 14 k-points) on 16 vCPUs (AMD EPYC), summing to 1.7 min.", "r²SCAN single point, 2 runs (10 atoms): 6 s (36 k-points) and 14 s (144 k-points) on 4 vCPUs (AMD EPYC).", "r²SCAN single point with band energies (10 atoms, 90 k-points, bands at 157 k-points): 9 s on 16 vCPUs (AMD EPYC).", "r²SCAN single point with band energies (10 atoms, 90 k-points, bands at 35 k-points): 15 s on 4 vCPUs (AMD EPYC).", "r²SCAN+SOC single point with band energies (10 atoms, 60 k-points, with a search for the band edges over many further k-points): 13 s on 16 vCPUs (AMD EPYC).", "Together these used 35 vCPU-minutes.", "Of these, the runs added for a study of the band edges with spin–orbit coupling (methods run: r²SCAN, r²SCAN+SOC) used 8.2 vCPU-minutes.", "A calculation may also rest on runs that weren't added for it."]}}